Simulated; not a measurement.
{"formula": "Hf5ZrAl3", "space_group": "P6_3/mcm", "property": "relaxed structure and formation energy", "method": {"name": "r²SCAN", "program": "dft", "known_error": "On alloys and other crystals with few anions or none in our tests, it missed measured formation enthalpies by 0.05 eV per atom and volumes by 1.5% on average. Its competing phases and elements may have used any of our builds. Put on one zero, their energies agreed within 0.13 meV per atom in nine of ten, but about one magnetic run in fifty ended in another state."}, "notes": ["A learned potential took the relaxation's first steps, and DFT finished it. No distortion of lower symmetry was looked for, except any that an order of spins or orbitals brings, so the crystal may be unstable against one.", "The values with spin–orbit coupling rest on a further run, with no atom moved. All the others leave it out.", "The hull is built from a list of measured and predicted phases of these elements, in the same method. Most of those were relaxed by a learned potential and then loosely by DFT, which in a few left the potential's cell as it was.", "In our tests the cohesive energies of 22 transition metals missed by 0.4 eV per atom on average, and a compound carries its elements' errors in proportion.", "The states at the Fermi level are averaged over about 0.1 eV.", "A label such as Hf1 counts that element's sites, in the structure's order.", "The formation energy is relative to hcp Hf, ω-Zr (lower in r²SCAN than its usual form) and fcc Al.", "Our list of phases has no other structure of this formula, so none was compared."], "values": {"formation_energy_eV_per_atom": -0.32, "energy_above_hull_meV_per_atom": 44, "cohesive_energy_eV_per_atom": 5.68, "band_gap_eV": 0.0, "states_at_fermi_level_per_eV_per_atom": 0.79, "unenhanced_sommerfeld_coefficient_mJ_per_K2_per_mol_of_atoms": 1.85, "density_g_per_cm3": 9.89, "volume_Å3_per_atom": 19.86, "magnetic_order": "none", "formation_energy_with_spin_orbit_eV_per_atom": -0.321, "band_gap_with_spin_orbit_eV": 0.0, "states_at_fermi_level_with_spin_orbit_per_eV_per_atom": 0.8, "dimensions_of_bonding": 3, "is_polar": false, "nearest_neighbours_Å": {"Hf–Al": 2.78, "Hf–Hf": 2.95, "Zr–Zr": 2.95}, "neighbours": {"Hf1": "8 Hf (2 at 2.95 and 6 at 3.16 Å) and 6 Al at 3.15 Å", "Hf2": "5 Al (1 at 2.78, 2 at 2.79 and 2 at 2.95 Å), 2 Zr at 3.15 Å and 4 Hf at 3.16 Å", "Zr": "2 Zr at 2.95 Å, 6 Hf at 3.15 Å and 6 Al at 3.17 Å", "Al": "9 Hf at 2.78 to 3.15 Å and 2 Zr at 3.17 Å"}, "lowest_mixture_of_other_formulas": [{"formula": "Hf4Al3", "space_group": "P6/mmm", "share_of_atoms": 0.389, "formation_energy_eV_per_atom": -0.446, "structure_is_from": "the Materials Project"}, {"formula": "Hf2Zr2Al3", "space_group": "P6/mmm", "share_of_atoms": 0.389, "formation_energy_eV_per_atom": -0.49, "structure_is_from": "OQMD"}, {"formula": "Hf", "share_of_atoms": 0.222}], "energy_above_that_mixture_meV_per_atom": 44}, "structure": {"cell": {"a": 8.366, "c": 5.898}, "sites": [["Hf", "4d", "1/3", "2/3", 0], ["Hf", "6g", 0.333, 0, 0.25], ["Zr", "2b", 0, 0, 0], ["Al", "6g", 0.665, 0, 0.25]], "relaxed_in": "r²SCAN", "before_relaxation": {"source": "a calculated one from the Alexandria database", "space_group": "P6_3/mcm", "cell": {"a": 8.398, "c": 5.907}, "sites": [["Hf", "4d", "1/3", "2/3", 0], ["Hf", "6g", 0.3338, 0, 0.25], ["Zr", "2b", 0, 0, 0], ["Al", "6g", 0.6659, 0, 0.25]]}}, "notes_on_the_results": {"notes": ["No lower state came from starting with parallel spins."]}, "run_times": {"relaxation_and_ground_state": ["The learned potential PET-MAD, first guess at the structure, which DFT may not use (18 atoms): 12 s on 4 vCPUs (AMD EPYC).", "r²SCAN single point, 2 runs (18 atoms): 24 s (150 k-points, light settings) and 51 s (36 k-points, spin-polarised) on 4 vCPUs (Intel Xeon).", "r²SCAN single point, 3 runs (18 atoms): from 7 s (150 k-points, spin-polarised, light settings) to 16 s (324 k-points) on 16 vCPUs, summing to 38 s.", "r²SCAN relaxation (18 atoms, 175 k-points, 4 steps): 7 s on 16 vCPUs (AMD EPYC).", "r²SCAN single point with band energies (18 atoms, 175 k-points, bands at 78 k-points): 10 s on 16 vCPUs (AMD EPYC).", "r²SCAN single point with density of states (18 atoms, 80 k-points, 640-point k-mesh for the density of states): 7 s on 16 vCPUs (AMD EPYC).", "r²SCAN+SOC single point with density of states (18 atoms, 80 k-points, 640-point k-mesh for the density of states): 27 s on 16 vCPUs (AMD EPYC).", "Together these used 30 vCPU-minutes."]}}